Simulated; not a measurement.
{"step": "CH2CHCHCH2* → CH2CHCHCH* + H*", "face": "hexagonal MoSi₂(10-11)", "about": "Part of a network of reactions for the thermal atomic layer deposition of MoSi2 on itself. The slab was cut from the crystal at rev-vdW-DF2's lattice (a = 4.612, c = 6.600 Å), and is 6.8 Å thick, with its lowest 45% of atoms held and Si outermost. In rev-vdW-DF2 it had the lowest surface energy, by only 0.7%, of 24 endings of 6 low-index faces that aren't polar, each in its smallest cell, at chemical potentials midway between those of the film's equilibria with its two neighbouring solids. In rev-vdW-DF2's tests of this slab with Cl, CO and an adatom, a finer k-mesh than the energies' moved an energy of adsorption by up to 0.02 eV (1.5%), a wider cell (where the site was the same) by 0.02 eV (1.3%), and more held layers by 0.03 eV (2.0%), where the percentages are of those energies' mean size. The solid MoSi2 of a cycle's reactions is the usual form, against which this one's static energy is +0.028 eV an atom in rev-vdW-DF2. The film is taken to be this form of the crystal, though it may grow in another, or be amorphous.", "method": "Plane-wave PAW DFT in our DFT code. rev-vdW-DF2 made the structures and vibrations, from starts that learned potentials proposed, and r²SCAN+rVV10, optB88-vdW and RPBE are single points on those structures. optB88-vdW is close kin to rev-vdW-DF2, so their agreement shows little, and RPBE has no dispersion, so it binds large fragments too weakly. A star marks what is adsorbed. Each fragment is alone in its cell on a clean face, where a film that grows is crowded and rough. Energies are electronic, with no zero-point energy unless they say so. The slab is Mo18Si42, with its lowest 27 atoms held, in a cell of 1.07 nm² by 22.5 Å, with a dipole correction. Its k-mesh is 2×2 shifted for structures and 3×3 for energies, which are extrapolated from a Gaussian smearing of 0.2 eV. Each energy had a search for lower electronic states. rev-vdW-DF2's also tested for a magnet, and the other methods have spin only where it found one. Wavenumbers are with the slab held still, so by the reduced mass the stretch of a bond to one of its atoms is too low, by up to about half where that atom is much the lighter. Reactants and products are each at their lowest found, and apart, from runs that aren't among those timed here. Free molecules and solids were relaxed in rev-vdW-DF2 too, in cells and meshes of their own, and each method has one cutoff for them and the slab. Atoms count as bonded within 1.22 times the sum of their covalent radii plus 0.1 Å, and hollows of different stacking aren't told apart.", "search": "The learned potential PET-MAD began 18 scans and 40 guesses with the bonds half made, and refined the lowest, which it also tried at 24 other places. Another learned potential climbed from 32 copies of the lowest tops. DFT tried 4 of the lowest paths, and a lower one may exist. Moves between sites and conformers are taken to be faster than the step. One calculator jumped between all these structures, which is the likely cause of any warning on its trajectory's energy.", "known_errors": ["Against 15 barriers of small molecules on Ru, Rh, Ir and NiAl, derived from measurements (three are those of functionals that match molecular beams, one of them RPBE), the mean absolute error was 0.41 eV (46% of the mean size) in rev-vdW-DF2, 0.50 (55%) in r²SCAN+rVV10, 0.35 (39%) in optB88-vdW and 0.16 (18%) in RPBE. On average rev-vdW-DF2 put the 7 from the gas 0.56 eV (77%) too low, the 5 splittings on the surface 0.29 eV (31%) too low and the 3 recombinations 0.28 eV (22%) too high. In rev-vdW-DF2, 29 differences between them of over 0.2 eV (0.87 on average) were 58% off, and 86% had the right sign. So rev-vdW-DF2 missed our pass mark (0.2 eV and 25%, with differences under 50% off and 85% right in sign). RPBE met it. Trends between faces are barely tested. No measured case had a halogen, a precursor or a large ligand, or was on Mo or a silicide.", "A random 162 steps were searched again on PET-MAD alone, about three times as hard and from another seed. In rev-vdW-DF2 its top was over 0.1 eV lower (about 14% of a typical barrier) in 24, and that much higher in 11. Only 10 of the lower ones were converged saddles that lead to the products, and those were at most 0.5 eV lower.", "As a test of the program alone, VASP made r²SCAN+rVV10 single points on the same structures for 1099 steps of smaller fragments without spin. Its barriers differed from our DFT code's by a mean 0.004 eV (0.6% of their mean size), and by at most 0.03."], "outcome": "The top is a saddle that was converged on DFT's forces, with a negative curvature along its mode. DFT relaxations from its two sides gave the structures before and after it. Those could stop at 0.05 eV/Å, so either may be a shelf and no true minimum.", "top_above_the_reactants_eV": {"rev-vdW-DF2": 0.6, "r²SCAN+rVV10": 0.56, "optB88-vdW": 0.84, "RPBE": 0.92, "range": "0.36 eV, 49% of their mean size (0.28 eV without RPBE)"}, "top_above_the_free_molecule_eV": {"rev-vdW-DF2": -0.96, "r²SCAN+rVV10": -1.22, "optB88-vdW": -0.7, "RPBE": 0.33, "range": "1.55 eV, 193% of their mean size (0.52 eV without RPBE)", "signs": "differ, but only by RPBE's"}, "reaction_energy_eV": {"rev-vdW-DF2": -0.23, "r²SCAN+rVV10": -0.3, "optB88-vdW": -0.14, "RPBE": 0.16, "range": "0.46 eV, 222% of their mean size (0.16 eV without RPBE)", "signs": "differ, but only by RPBE's"}, "rates": {"about": "By transition-state theory, at kT/h over the highest in free energy of the top and the two sides, with no tunnelling, diffusion or count of equivalent paths. Where two fragments meet, a constant is per site, and is to be multiplied by both coverages. The adsorbate's atoms vibrate harmonically on a rigid slab, with imaginary modes and those under 50 cm⁻¹ raised to that, which understates the entropy of what is loosely bound.", "°C": [200, 300, 400], "forward": {"rev-vdW-DF2_zero_point_change_to_the_top_eV": -0.2, "rev-vdW-DF2_prefactor_over_the_top_at_300_°C_per_s": "9.5e+11", "log10_rate_constant_per_s": {"rev-vdW-DF2": [7.7, 8.4, 9.0], "r²SCAN+rVV10": [8.1, 8.8, 9.3], "optB88-vdW": [5.1, 6.4, 7.2], "RPBE": [4.3, 5.6, 6.6], "range": [3.8, 3.2, 2.7], "range_without_RPBE": [3.0, 2.4, 2.1]}}, "backward": {"rev-vdW-DF2_zero_point_change_to_the_top_eV": -0.06, "rev-vdW-DF2_prefactor_over_the_top_at_300_°C_per_s": "8.6e+12", "log10_rate_constant_per_s": {"rev-vdW-DF2": [4.8, 6.2, 7.3], "r²SCAN+rVV10": [4.4, 6.0, 7.0], "optB88-vdW": [3.1, 4.9, 6.1], "RPBE": [5.5, 6.8, 7.8], "range": [2.4, 1.9, 1.7], "range_without_RPBE": [1.7, 1.3, 1.2]}}, "from_the_gas": {"about": "Of an ideal gas that is trapped at every collision, and then either leaves or takes this step, on 15 sites a nm².", "collisions_per_site_and_s_at_10_Pa": [11000.0, 10000.0, 9200.0], "log10_chance_per_collision": {"rev-vdW-DF2": [0.0, 0.0, 0.0], "r²SCAN+rVV10": [0.0, 0.0, 0.0], "optB88-vdW": [0.0, 0.0, -0.3], "RPBE": [-8.4, -8.0, -7.6], "range": [8.4, 8.0, 7.6], "range_without_RPBE": [0.0, 0.0, 0.3]}}}, "in_rev-vdW-DF2": {"apart": {"CH2CHCHCH2*": "C to 1 Si (×2)", "CH2CHCHCH*": "C to 1 Mo and 1 Si; C to 1 Mo; C to 1 Si (×2)", "H*": "H to 1 Mo and 1 Si"}, "along_the_path": {"before": {"eV_against_the_top_on_the_structures_mesh": -0.35, "parting_C1–H3_Å": 1.16, "bonded": "C to 1 Mo and 1 Si (×2); H to 1 Mo; C to 1 Si (×2)"}, "top": {"eV_against_the_top_on_the_structures_mesh": 0.0, "parting_C1–H3_Å": 1.61, "bonded": "C to 1 Mo and 1 Si; H to 1 Mo; C to 1 Mo; C to 1 Si (×2)"}, "after": {"eV_against_the_top_on_the_structures_mesh": -0.37, "parting_C1–H3_Å": 2.31, "bonded": "C to 1 Mo and 1 Si; H to 2 Mo; C to 1 Mo; C to 1 Si (×2)"}}, "at_the_top": {"bonds_to_the_slab_Å": {"C1–Si(s)": [1.94], "C1–Mo(s)": [2.3], "H3–Mo(s)": [1.81], "C4–Mo(s)": [2.33], "C6–Si(s)": [1.95], "C8–Si(s)": [1.93]}, "own_bonds_Å": {"C1–C4": 1.46, "C4–C6": 1.52, "C6–C8": 1.53}, "bader_charge_e": -2.19, "bader_charges_e": {"C1": -0.77, "C4": -0.27, "C6": -0.55, "C8": -0.63}, "work_function_eV": {"clean": 5.07, "with_it": 4.24}, "d_band_centre_of_the_bonded_atoms_when_clean_eV": -0.1, "largest_move_of_a_slab_atom_Å": 0.51, "wavenumbers_cm-1": "964i 200 217 291 370 409 489 512 546 570 607 703 820 927 938 961 991 1044 1111 1122 1151 1208 1269 1385 1576 2754 2906 2914 2978 2988", "structure_Å": "C1 0.00 0.00 0.85; H2 0.52 -0.52 1.67; H3 1.05 -0.80 -0.07; C4 0.01 1.46 0.84; H5 -1.02 1.85 0.96; C6 1.00 2.44 1.46; H7 1.48 2.03 2.37; C8 0.35 3.81 1.68; H9 -0.61 3.74 2.23; H10 1.02 4.48 2.24; Mo(s) 0.92 0.65 -1.15; Si(s) -1.63 -0.77 0.14; Si(s) 2.26 2.63 -0.02; Si(s) 0.07 4.62 -0.05"}}, "notes": ["No barrier was sought between the gas and its adsorbed state."], "run_times": ["a search for a fragment's poses with the learned potential PET-MAD (70 atoms): 570 s on 16 vCPUs (Intel Xeon).", "a search for a step's saddles with the learned potential PET-MAD (70 atoms): 641 s on 16 vCPUs (Intel Xeon).", "rev-vdW-DF2 search for a saddle and its ends in our DFT code, with the learned potential PET-MAD choosing the steps, 2 runs (70 atoms): 256 to 390 s each on 16 vCPUs (AMD EPYC, Intel Xeon).", "rev-vdW-DF2 relaxation of a slab in our DFT code (60 atoms): 35 s on 16 vCPUs (Intel Xeon).", "rev-vdW-DF2 single point on a slab in our DFT code, with a search for lower electronic states, 3 runs (60 to 70 atoms): 17 to 202 s each on 16 vCPUs (AMD EPYC).", "r²SCAN+rVV10 single point on a slab in our DFT code, with a search for lower electronic states, 2 runs (60 to 70 atoms): 61 to 69 s each on 16 vCPUs (AMD EPYC).", "optB88-vdW single point on a slab in our DFT code, with a search for lower electronic states, 2 runs (60 to 70 atoms): 50 to 101 s each on 16 vCPUs (AMD EPYC, Intel Xeon).", "RPBE single point on a slab in our DFT code, with a search for lower electronic states, 2 runs (60 to 70 atoms): 22 to 34 s each on 16 vCPUs (AMD EPYC, Intel Xeon).", "searches for saddles and their ends with a learned potential, and not DFT (70 atoms): 22 s on one shared H100.", "rev-vdW-DF2 force constants of an adsorbate by finite differences in our DFT code, 2 runs (70 atoms): 339 to 374 s each on 16 vCPUs (AMD EPYC, Intel Xeon)."]}